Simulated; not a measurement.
{"formula": "HfFeGa2", "space_group": "Pnma", "property": "plasma frequency and Fermi velocity", "method": {"name": "r²SCAN", "program": "The DFT code and BoltzTraP2 26.3.1", "known_error": "In our tests on 28 metals, its plasma frequencies missed the measured ones by 13% in the median and were mostly too high, most of all in the magnets Fe and FeSn, at 1.7 and 2.6 times the measured."}, "notes": ["These are the figures of the magnetic order that is given, and can change much with that order.", "The remaining notes are on the crystal's structure and ground state.", "r²SCAN puts the magnetic metals Cr, Fe and Co too low in energy beside many of their compounds, so one that has been made can seem unstable, most of all where that element is among its competing phases.", "r²SCAN can give a metal moments that are too large, or that the real one lacks, and can choose the wrong order."], "caution": "Some of these results are doubtful; see the notes after them.", "structure": {"cell": {"a": 9.828, "b": 8.416, "c": 8.928}, "sites": [["Hf", "4c", 0.1798, 0.25, 0.1611], ["Hf", "8d", 0.0455, 0.5277, 0.6697], ["Fe", "4a", 0, 0, 0], ["Fe", "8d", 0.2471, 0.0017, 0.9187], ["Ga", "4c", 0.0942, 0.25, 0.8562], ["Ga", "4c", 0.1308, 0.25, 0.4834], ["Ga", "4c", 0.3816, 0.25, 0.9317], ["Ga", "4c", 0.3942, 0.25, 0.3889], ["Ga", "8d", 0.1834, 0.5831, 0.1701]], "relaxed_in": "r²SCAN", "starting_structure": "a measured one from the Crystallography Open Database"}, "values": {"plasma_frequency_eV": null, "rms_fermi_velocity_1e5_m_per_s": null, "resistivity_times_mean_free_path_1e-16_ohm_m2": null}, "ground_state": {"method": "r²SCAN", "program": "dft", "energy_above_hull_meV_per_atom": 3, "magnetic_order": "antiferromagnetic"}, "notes_on_the_results": {"notes": ["The sums over the Fermi surface are at 300 K, without spin–orbit coupling. The plasma frequency is Drude's, unscreened. All electrons are taken to have one mean free path λ, which isn't calculated. Correlations that make electrons heavier are left out. The figures below failed a check, so they are only a guide, and aren't given as values.", "The plasma frequency is 1.04 eV along b, 0.90 along c and 0.77 along a, with a root mean square of 0.91. The root-mean-square velocity is 1.02 × 10⁵ m/s. On their own k-mesh, these sums have 0.47 states per eV and atom at the Fermi level.", "The resistivity times λ is 53.4 × 10⁻¹⁶ Ω m² along b, 67.9 along c and 86.9 along a, with a harmonic mean of 66.7.", "These figures aren't settled: between the two densest k-meshes that were used, the lowest, the middle and the highest plasma frequency differ by 0.05, 0.05 and 0.07 eV, and their root mean square by 6%.", "A check of the slopes at some points suggests that the interpolation makes the plasma frequency about 5% too low.", "The remaining notes are on the crystal's structure and ground state.", "In its magnetic order, a distortion shifts atoms by up to 0.02 Å, which is averaged out in the structure that is given."]}, "run_times": {"this_property": ["r²SCAN single point with band energies, 25 runs (96 atoms, 64 k-points, spin-polarised): from 4.6 min (bands at 20 k-points) to 42 min (bands at 116 k-points) on 16 vCPUs, summing to 8.3 h.", "BoltzTraP2, band interpolation and Boltzmann transport, 5 runs (96 atoms, 52 bands): from 3 s (20 irreducible k-points) to 13 s (850 irreducible k-points) on 4 vCPUs, summing to 29 s.", "Together these used 133 vCPU-hours."]}}